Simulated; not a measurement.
{"formula": "Ba3BiAs4", "space_group": "Immm", "property": "relaxed structure and formation energy", "method": {"name": "r²SCAN+rVV10", "program": "dft"}, "notes": ["A learned potential took the relaxation's first steps, and DFT finished it. No distortion of lower symmetry was looked for, except any that an order of spins or orbitals brings, so the crystal may be unstable against one.", "The values with spin–orbit coupling rest on a further run, with no atom moved. All the others leave it out.", "The hull is built from a list of measured and predicted phases of these elements, in the same method. Most of those were relaxed by a learned potential and then loosely by DFT, which in a few left the potential's cell as it was.", "Without spin–orbit coupling, which lowers free atoms of Tl, Pb, Bi and Po, the cohesive energy is too high.", "The states at the Fermi level are averaged over about 0.1 eV.", "A label such as Ba1 counts that element's sites, in the structure's order.", "The formation energy is relative to bcc Ba, rhombohedral Bi and grey As.", "Our list of phases has no other structure of this formula, so none was compared."], "structure": {"cell": {"a": 4.838, "b": 6.449, "c": 17.073}, "sites": [["Ba", "2a", 0, 0, 0], ["Ba", "4j", 0.5, 0, 0.3107], ["Bi", "2c", 0.5, 0.5, 0], ["As", "8l", 0, 0.311, 0.372]], "relaxed_in": "r²SCAN+rVV10", "before_relaxation": {"source": "a calculated one from the Alexandria database", "space_group": "Immm", "cell": {"a": 4.879, "b": 6.582, "c": 17.187}, "sites": [["Ba", "2a", 0, 0, 0], ["Ba", "4j", 0.5, 0, 0.3115], ["Bi", "2c", 0.5, 0.5, 0], ["As", "8l", 0, 0.3111, 0.3726]]}}, "values": {"formation_energy_eV_per_atom": -1.017, "energy_above_hull_meV_per_atom": 44, "cohesive_energy_eV_per_atom": 3.7, "band_gap_eV": 0.0, "states_at_fermi_level_per_eV_per_atom": 0.36, "unenhanced_sommerfeld_coefficient_mJ_per_K2_per_mol_of_atoms": 0.84, "density_g_per_cm3": 5.74, "volume_Å3_per_atom": 33.3, "magnetic_order": "none", "formation_energy_with_spin_orbit_eV_per_atom": -1.008, "band_gap_with_spin_orbit_eV": 0.0, "states_at_fermi_level_with_spin_orbit_per_eV_per_atom": 0.42, "dimensions_of_bonding": 3, "is_polar": false, "nearest_neighbours_Å": {"As–As": 2.44, "Bi–As": 2.97, "Ba–As": 3.31}, "neighbours": {"Ba1": "8 As at 3.48 Å", "Ba2": "6 As (4 at 3.31 and 2 at 3.35 Å)", "Bi": "4 As at 2.97 Å [BiAs₄ square, angles 85 to 95°]", "As": "1 As at 2.44 Å, 1 Bi at 2.97 Å and 5 Ba (2 at 3.31, 1 at 3.35 and 2 at 3.48 Å)"}, "lowest_mixture_of_other_formulas": [{"formula": "Ba3As4", "space_group": "Fdd2", "share_of_atoms": 0.875, "formation_energy_eV_per_atom": -1.213, "structure_is_by_analogy": true}, {"formula": "Bi", "share_of_atoms": 0.125}], "energy_above_that_mixture_meV_per_atom": 44}, "notes_on_the_results": {"notes": ["Through its 8 As, Ba1 shares faces with 2 Ba, edges with 8 Ba and 4 Bi, and corners with 8 Ba. Through its 6 As, Ba2 shares edges with 10 Ba and 2 Bi, and corners with 4 Ba (Ba–As–Ba 157°) and 2 Bi. Through its 4 As, Bi shares edges with 8 Ba, and corners with 4 Ba.", "The relaxed crystal is itself among the listed phases, one from Alexandria.", "No moments survive from a start with parallel spins."], "on_the_method": {"known_error": "On compounds with a large volume per atom in our tests, it missed measured formation enthalpies by 0.06 eV per atom and volumes by 1.7% on average. Its competing phases and elements may have used any of our builds. Put on one zero, their energies agreed within 0.13 meV per atom in nine of ten, but about one magnetic run in fifty ended in another state."}}, "run_times": {"relaxation_and_ground_state": ["The learned potential PET-MAD, first guess at the structure, which DFT may not use (8 atoms): 14 s on 4 vCPUs (AMD EPYC).", "r²SCAN+rVV10 single point, 4 runs (8 atoms): from 10 s (144 k-points, light settings) to 20 s (36 k-points, spin-polarised) on 4 vCPUs, summing to 58 s.", "r²SCAN+rVV10 relaxation (8 atoms, 200 k-points, 5 steps): 30 s on 4 vCPUs (Intel Xeon 6975P-C).", "r²SCAN+rVV10 relaxation (8 atoms, 320 k-points, 4 steps): 34 s on 16 vCPUs (Intel Xeon).", "r²SCAN+rVV10 single point with band energies (8 atoms, 200 k-points, bands at 164 k-points): 57 s on 4 vCPUs (Intel Xeon Platinum 8259CL).", "r²SCAN+rVV10 single point with density of states (8 atoms, 72 k-points, 576-point k-mesh for the density of states): 24 s on 4 vCPUs (Intel Xeon Platinum 8375C).", "r²SCAN+rVV10+SOC single point with density of states (8 atoms, 72 k-points, 576-point k-mesh for the density of states): 42 s on 4 vCPUs (AMD EPYC 9R45).", "Together these used 24 vCPU-minutes."]}}